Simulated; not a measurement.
{"formula": "TlBr2F", "space_group": "C2/m", "property": "spin–orbit splittings at the band edges", "method": {"name": "r²SCAN with spin–orbit coupling", "program": "dft", "known_error": "In our tests on 11 semiconductors with no atom heavier than tellurium, r²SCAN's split-off energies were typically 5% under the measured ones (in Carrier and Wei, arXiv:cond-mat/0403409), while its gaps are usually too narrow, and its spin splittings have had only one test against measurement (Sakano et al., arXiv:1205.3005)."}, "notes": ["The bands, and so the gap, were made self-consistent with spin–orbit coupling, with no atom moved.", "The crystal has an inversion, which with time reversal keeps every level twofold, so no band's spins are split.", "Coordinates of k are in the reciprocal axes of the conventional cell.", "The remaining notes are on the crystal's structure and ground state.", "The gap of a halide in r²SCAN+rVV10 is typically 25 to 35% too narrow, by our tests."], "structure": {"cell": {"a": 6.929, "b": 10.803, "c": 6.582, "beta": 107.95}, "sites": [["Tl", "4g", 0, 0.1647, 0], ["Br", "8j", 0.2393, 0.1689, 0.741], ["F", "4i", 0.1589, 0, 0.1794]], "relaxed_in": "r²SCAN+rVV10", "starting_structure": "a calculated one, made by putting other elements into a structure from the Materials Project or the Crystallography Open Database and relaxing it with the learned potential PET-OMat"}, "values": {"r²SCAN_gap_without_the_coupling_eV": 1.89, "r²SCAN_gap_with_the_coupling_eV": 1.88, "valence_top_at": "near k = (0.53, 0.01, 0.33)", "conduction_bottom_at": "Γ", "valence_spin_splitting_meV": 0, "valence_spin_splitting_coefficient_α_eV_Å": 0, "conduction_spin_splitting_meV": 0, "conduction_spin_splitting_coefficient_α_eV_Å": 0}, "ground_state": {"method": "r²SCAN+rVV10", "program": "dft", "energy_above_hull_meV_per_atom": 43, "magnetic_order": "none"}, "notes_on_the_results": {"notes": ["Without the coupling, neither edge is a threefold level that lies clear of the other bands, so no split-off energy is given.", "The remaining notes are on the crystal's structure and ground state.", "Another structure of this formula, one from Alexandria in space group Immm, lies 33 meV per atom below the crystal."]}, "run_times": {"this_property": ["r²SCAN single point, 2 runs (8 atoms): 6 s (45 k-points) and 20 s (180 k-points) on 4 vCPUs (Intel Xeon).", "r²SCAN single point with band energies, 3 runs (8 atoms, 45 k-points): from 8 s (bands at 10 k-points) to 15 s (bands at 75 k-points) on 4 vCPUs (Intel Xeon), summing to 36 s.", "r²SCAN+SOC single point with band energies (8 atoms, 45 k-points, with a search for the band edges over many further k-points): 8 s on 16 vCPUs (AMD EPYC).", "Together these used 6.3 vCPU-minutes."]}}